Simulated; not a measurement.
{"material": "amorphous La₀.₅Ti₀.₅O₁.₀₇N₀.₄₆ on GaN", "family": "amorphous insulators on GaN and silicon carbide", "design": {"channel": "GaN", "host": "La", "guest": "Ti", "share": 0.5, "nitrogen": 0.3}, "what": "one periodic stack of amorphous La₀.₅Ti₀.₅O₁.₀₇N₀.₄₆ and GaN(0001), with two interfaces", "formula": "Ga120La21Ti21H18N141O51", "method": "Quenched from the melt with the learned potential PET-MAD, and partly relaxed in r²SCAN with the channel's inner planes held. The barriers use this stack's line-up, HSE06 edges for the channel, and dielectric-dependent PBE0 edges for the vibrating glass. The channel is two mirrored halves, whose backs are capped with hydrogen and face each other across a gap.", "check_against_measurements": {"summary": "Barriers for holes were compared with 18 photoemission values from three groups, mostly of simple oxides on GaN. A change of insulator within one group's values was 0.63 eV off, against 1.03 eV for predicting no change, but among the metal oxides alone it was hardly better than predicting no change. Barriers for electrons failed the same check (1.6 eV off, no better than no change), and oxynitrides, the interface's own dipole and the other properties are unchecked.", "properties": {"barrier for holes": {"bar": "missed, with an error in a change of 0.63 eV, where 0.5 was allowed and predicting no change gives 1.03", "least_change_taken_as_resolved": "0.65 eV"}}, "failed": {"barrier for electrons": "an error in a change of 1.63 eV, against a bar of 0.50 and 1.60 for predicting no change"}}, "known_limit": "Against 12 measured cases on GaN and SiC, ten of this method's conduction edges were within about 0.8 eV, as often high as low. MgO's was about 3 eV too low, and that of an oxide of Al and Ti 1.5 eV too high. So a change in the barrier for electrons between insulators was no better than predicting none.", "caveats": ["By our own rule, a cell is partly crystallised if its cations' strongest Bragg peak is over half a perfect crystal's. Glassy ones have 0.15 to 0.4 of it, and some lie between.", "The hybrid's gaps of these glasses can miss those of real films by about 2 eV either way. Silica's is 9.9 eV against a measured 8.9 (Afanas'ev and Stesmans, 2000), and MgO's barriers on GaN are 2.3 eV for holes and 0.1 for electrons, against a measured 1.2 and 2.8 (Supardan and colleagues, 2019)."], "against_photoemission": "This very pair wasn't compared. In the check's La₂O₃ on GaN, the barrier for holes is 0.97 eV below one group's measured value. In the check's TiO₂ on GaN, the insulator's conduction edge over the channel's valence edge is 0.53 eV above one group's measured value, and the barrier for holes is 0.34 eV above one group's measured value. Nitrogen moves the valence edge, and this design may miss by another amount.", "quench_ps": 13.8, "partly_crystallised": false, "strongest_bragg_peak_of_the_cations": 0.295, "barriers_ev": {"electrons": 1.008, "holes": -0.346}, "r2scan_gap_at_one_k_point_ev": 1.403, "largest_force_left_ev_angstrom": 0.044, "structure_from_learned_potential": {"lattice_angstrom": [[9.567, 5.524, 0.0], [-9.567, 5.524, 0.0], [0.0, 0.0, 46.755]], "sites_fractional": [["Ga", 0.0019, 0.498, 0.592], ["Ga", 0.1686, 0.8321, 0.6018], ["Ga", 0.9991, 0.0028, 0.6008], ["Ga", 0.171, 0.3364, 0.5995], ["Ga", 0.335, 0.6657, 0.6001], ["Ga", 0.335, 0.1681, 0.5922], ["Ga", 0.5044, 0.5015, 0.6023], ["Ga", 0.668, 0.8328, 0.6031], ["Ga", 0.5033, 0.0004, 0.5958], ["Ga", 0.6629, 0.3318, 0.6023], ["Ga", 0.8338, 0.6689, 0.6026], ["Ga", 0.8345, 0.1792, 0.6036], ["N", 0.1684, 0.6675, 0.5853], ["N", 0.3318, 0.9989, 0.5853], ["N", 0.1668, 0.1677, 0.5859], ["N", 0.3376, 0.501, 0.5861], ["N", 0.5031, 0.8306, 0.5858], ["N", 0.5011, 0.336, 0.5856], ["N", 0.67, 0.6675, 0.5872], ["N", 0.8319, 0.006, 0.5887], ["N", 0.6684, 0.1714, 0.5858], ["N", 0.8338, 0.5013, 0.5878], ["N", 0.0012, 0.8341, 0.588], ["N", 0.0042, 0.3326, 0.585], ["Ga", 0.169, 0.6685, 0.5435], ["Ga", 0.3327, 0.9983, 0.5432], ["Ga", 0.1648, 0.1666, 0.5436], ["Ga", 0.3345, 0.5003, 0.5448], ["Ga", 0.5013, 0.8318, 0.5444], ["Ga", 0.5021, 0.336, 0.5438], ["Ga", 0.667, 0.6673, 0.5454], ["Ga", 0.8319, 0.0006, 0.5461], ["Ga", 0.6684, 0.1684, 0.5446], ["Ga", 0.8313, 0.5006, 0.5444], ["Ga", 0.9998, 0.8331, 0.5455], ["Ga", 1.0, 0.3308, 0.5434], ["N", 0.0, 0.5, 0.5309], ["N", 0.1667, 0.8333, 0.5309], ["N", 0.0, 0.0, 0.5309], ["N", 0.1667, 0.3333, 0.5309], ["N", 0.3333, 0.6667, 0.5309], ["N", 0.3333, 0.1667, 0.5309], ["N", 0.5, 0.5, 0.5309], ["N", 0.6667, 0.8333, 0.5309], ["N", 0.5, 0.0, 0.5309], ["N", 0.6667, 0.3333, 0.5309], ["N", 0.8333, 0.6667, 0.5309], ["N", 0.8333, 0.1667, 0.5309], ["Ga", 0.0, 0.5, 0.489], ["Ga", 0.1667, 0.8333, 0.489], ["Ga", 0.0, 0.0, 0.489], ["Ga", 0.1667, 0.3333, 0.489], ["Ga", 0.3333, 0.6667, 0.489], ["Ga", 0.3333, 0.1667, 0.489], ["Ga", 0.5, 0.5, 0.489], ["Ga", 0.6667, 0.8333, 0.489], ["Ga", 0.5, 0.0, 0.489], ["Ga", 0.6667, 0.3333, 0.489], ["Ga", 0.8333, 0.6667, 0.489], ["Ga", 0.8333, 0.1667, 0.489], ["N", 0.1667, 0.6667, 0.4753], ["N", 0.3333, 1.0, 0.4753], ["N", 0.1667, 0.1667, 0.4753], ["N", 0.3333, 0.5, 0.4753], ["N", 0.5, 0.8333, 0.4753], ["N", 0.5, 0.3333, 0.4753], ["N", 0.6667, 0.6667, 0.4753], ["N", 0.8333, 1.0, 0.4753], ["N", 0.6667, 0.1667, 0.4753], ["N", 0.8333, 0.5, 0.4753], ["N", 0.0, 0.8333, 0.4753], ["N", 1.0, 0.3333, 0.4753], ["Ga", 0.1667, 0.6667, 0.4335], ["Ga", 0.3333, 1.0, 0.4335], ["Ga", 0.1667, 0.1667, 0.4335], ["Ga", 0.3333, 0.5, 0.4335], ["Ga", 0.5, 0.8333, 0.4335], ["Ga", 0.5, 0.3333, 0.4335], ["Ga", 0.6667, 0.6667, 0.4335], ["Ga", 0.8333, 1.0, 0.4335], ["Ga", 0.6667, 0.1667, 0.4335], ["Ga", 0.8333, 0.5, 0.4335], ["Ga", 0.0, 0.8333, 0.4335], ["Ga", 1.0, 0.3333, 0.4335], ["N", 0.0, 0.5, 0.4198], ["N", 0.1667, 0.8333, 0.4198], ["N", 0.0, 0.0, 0.4198], ["N", 0.1667, 0.3333, 0.4198], ["N", 0.3333, 0.6667, 0.4198], ["N", 0.3333, 0.1667, 0.4198], ["N", 0.5, 0.5, 0.4198], ["N", 0.6667, 0.8333, 0.4198], ["N", 0.5, 0.0, 0.4198], ["N", 0.6667, 0.3333, 0.4198], ["N", 0.8333, 0.6667, 0.4198], ["N", 0.8333, 0.1667, 0.4198], ["Ga", 0.0, 0.5, 0.3779], ["Ga", 0.1667, 0.8333, 0.3779], ["Ga", 0.0, 0.0, 0.3779], ["Ga", 0.1667, 0.3333, 0.3779], ["Ga", 0.3333, 0.6667, 0.3779], ["Ga", 0.3333, 0.1667, 0.3779], ["Ga", 0.5, 0.5, 0.3779], ["Ga", 0.6667, 0.8333, 0.3779], ["Ga", 0.5, 0.0, 0.3779], ["Ga", 0.6667, 0.3333, 0.3779], ["Ga", 0.8333, 0.6667, 0.3779], ["Ga", 0.8333, 0.1667, 0.3779], ["N", 0.1667, 0.6667, 0.3642], ["N", 0.3333, 1.0, 0.3642], ["N", 0.1667, 0.1667, 0.3642], ["N", 0.3333, 0.5, 0.3642], ["N", 0.5, 0.8333, 0.3642], ["N", 0.5, 0.3333, 0.3642], ["N", 0.6667, 0.6667, 0.3642], ["N", 0.8333, 1.0, 0.3642], ["N", 0.6667, 0.1667, 0.3642], ["N", 0.8333, 0.5, 0.3642], ["N", 0.0, 0.8333, 0.3642], ["N", 1.0, 0.3333, 0.3642], ["H", 0.3333, 1.0, 0.3424], ["H", 0.1667, 0.1667, 0.3424], ["H", 0.3333, 0.5, 0.3424], ["H", 0.5, 0.8333, 0.3424], ["H", 0.6667, 0.6667, 0.3424], ["H", 0.6667, 0.1667, 0.3424], ["H", 0.8333, 0.5, 0.3424], ["H", 0.0, 0.8333, 0.3424], ["H", 1.0, 0.3333, 0.3424], ["Ga", 0.0001, 0.5051, 0.9979], ["Ga", 0.165, 0.8407, 0.9986], ["Ga", 0.9951, 0.9976, 0.0042], ["Ga", 0.1655, 0.3336, 0.9994], ["Ga", 0.3337, 0.6715, 0.9984], ["Ga", 0.3322, 0.169, 0.0107], ["Ga", 0.4994, 0.5056, 0.0009], ["Ga", 0.6695, 0.8333, 0.0016], ["Ga", 0.4982, 0.0017, 0.002], ["Ga", 0.6648, 0.3312, 0.9972], ["Ga", 0.8235, 0.6561, 0.0019], ["Ga", 0.8359, 0.1675, 0.9951], ["N", 0.1671, 0.6728, 0.0122], ["N", 0.3313, 0.001, 0.0156], ["N", 0.1642, 0.1683, 0.0151], ["N", 0.3294, 0.5012, 0.0128], ["N", 0.4999, 0.8342, 0.0136], ["N", 0.501, 0.3369, 0.014], ["N", 0.6635, 0.6659, 0.0157], ["N", 0.8317, 0.0054, 0.0146], ["N", 0.6703, 0.1684, 0.0121], ["N", 0.8302, 0.4932, 0.0138], ["N", 0.9936, 0.8278, 0.0137], ["N", 0.9993, 0.3351, 0.0115], ["Ga", 0.1666, 0.6669, 0.0545], ["Ga", 0.3328, 0.9971, 0.0573], ["Ga", 0.1643, 0.1675, 0.0575], ["Ga", 0.3326, 0.5006, 0.0552], ["Ga", 0.4997, 0.8325, 0.0555], ["Ga", 0.504, 0.3369, 0.0566], ["Ga", 0.6668, 0.6671, 0.0566], ["Ga", 0.8319, 0.0016, 0.0559], ["Ga", 0.6689, 0.1679, 0.0545], ["Ga", 0.8335, 0.4986, 0.0553], ["Ga", 0.9994, 0.8315, 0.0557], ["Ga", 0.9987, 0.3332, 0.0543], ["N", 0.0, 0.5, 0.0692], ["N", 0.1667, 0.8333, 0.0692], ["N", 0.0, 0.0, 0.0692], ["N", 0.1667, 0.3333, 0.0692], ["N", 0.3333, 0.6667, 0.0692], ["N", 0.3333, 0.1667, 0.0692], ["N", 0.5, 0.5, 0.0692], ["N", 0.6667, 0.8333, 0.0692], ["N", 0.5, 0.0, 0.0692], ["N", 0.6667, 0.3333, 0.0692], ["N", 0.8333, 0.6667, 0.0692], ["N", 0.8333, 0.1667, 0.0692], ["Ga", 0.0, 0.5, 0.1111], ["Ga", 0.1667, 0.8333, 0.1111], ["Ga", 0.0, 0.0, 0.1111], ["Ga", 0.1667, 0.3333, 0.1111], ["Ga", 0.3333, 0.6667, 0.1111], ["Ga", 0.3333, 0.1667, 0.1111], ["Ga", 0.5, 0.5, 0.1111], ["Ga", 0.6667, 0.8333, 0.1111], ["Ga", 0.5, 0.0, 0.1111], ["Ga", 0.6667, 0.3333, 0.1111], ["Ga", 0.8333, 0.6667, 0.1111], ["Ga", 0.8333, 0.1667, 0.1111], ["N", 0.1667, 0.6667, 0.1248], ["N", 0.3333, 1.0, 0.1248], ["N", 0.1667, 0.1667, 0.1248], ["N", 0.3333, 0.5, 0.1248], ["N", 0.5, 0.8333, 0.1248], ["N", 0.5, 0.3333, 0.1248], ["N", 0.6667, 0.6667, 0.1248], ["N", 0.8333, 1.0, 0.1248], ["N", 0.6667, 0.1667, 0.1248], ["N", 0.8333, 0.5, 0.1248], ["N", 0.0, 0.8333, 0.1248], ["N", 1.0, 0.3333, 0.1248], ["Ga", 0.1667, 0.6667, 0.1666], ["Ga", 0.3333, 1.0, 0.1666], ["Ga", 0.1667, 0.1667, 0.1666], ["Ga", 0.3333, 0.5, 0.1666], ["Ga", 0.5, 0.8333, 0.1666], ["Ga", 0.5, 0.3333, 0.1666], ["Ga", 0.6667, 0.6667, 0.1666], ["Ga", 0.8333, 1.0, 0.1666], ["Ga", 0.6667, 0.1667, 0.1666], ["Ga", 0.8333, 0.5, 0.1666], ["Ga", 0.0, 0.8333, 0.1666], ["Ga", 1.0, 0.3333, 0.1666], ["N", 0.0, 0.5, 0.1803], ["N", 0.1667, 0.8333, 0.1803], ["N", 0.0, 0.0, 0.1803], ["N", 0.1667, 0.3333, 0.1803], ["N", 0.3333, 0.6667, 0.1803], ["N", 0.3333, 0.1667, 0.1803], ["N", 0.5, 0.5, 0.1803], ["N", 0.6667, 0.8333, 0.1803], ["N", 0.5, 0.0, 0.1803], ["N", 0.6667, 0.3333, 0.1803], ["N", 0.8333, 0.6667, 0.1803], ["N", 0.8333, 0.1667, 0.1803], ["Ga", 0.0, 0.5, 0.2222], ["Ga", 0.1667, 0.8333, 0.2222], ["Ga", 0.0, 0.0, 0.2222], ["Ga", 0.1667, 0.3333, 0.2222], ["Ga", 0.3333, 0.6667, 0.2222], ["Ga", 0.3333, 0.1667, 0.2222], ["Ga", 0.5, 0.5, 0.2222], ["Ga", 0.6667, 0.8333, 0.2222], ["Ga", 0.5, 0.0, 0.2222], ["Ga", 0.6667, 0.3333, 0.2222], ["Ga", 0.8333, 0.6667, 0.2222], ["Ga", 0.8333, 0.1667, 0.2222], ["N", 0.1667, 0.6667, 0.2359], ["N", 0.3333, 1.0, 0.2359], ["N", 0.1667, 0.1667, 0.2359], ["N", 0.3333, 0.5, 0.2359], ["N", 0.5, 0.8333, 0.2359], ["N", 0.5, 0.3333, 0.2359], ["N", 0.6667, 0.6667, 0.2359], ["N", 0.8333, 1.0, 0.2359], ["N", 0.6667, 0.1667, 0.2359], ["N", 0.8333, 0.5, 0.2359], ["N", 0.0, 0.8333, 0.2359], ["N", 1.0, 0.3333, 0.2359], ["H", 0.3333, 1.0, 0.2577], ["H", 0.1667, 0.1667, 0.2577], ["H", 0.3333, 0.5, 0.2577], ["H", 0.5, 0.8333, 0.2577], ["H", 0.6667, 0.6667, 0.2577], ["H", 0.6667, 0.1667, 0.2577], ["H", 0.8333, 0.5, 0.2577], ["H", 0.0, 0.8333, 0.2577], ["H", 1.0, 0.3333, 0.2577], ["N", 0.8557, 0.1673, 0.9521], ["La", 0.916, 0.5275, 0.7905], ["Ti", 0.555, 0.3884, 0.6702], ["O", 0.1692, 0.307, 0.9588], ["Ti", 0.5086, 0.7725, 0.7714], ["O", 0.6817, 0.8129, 0.6425], ["La", 0.8583, 0.3723, 0.9258], ["N", 0.4224, 0.8911, 0.6928], ["O", 0.9346, 0.1412, 0.7513], ["O", 0.1224, 0.6951, 0.8169], ["N", 0.024, 0.0568, 0.908], ["O", 0.1898, 0.1152, 0.7662], ["O", 0.7436, 0.5279, 0.9093], ["La", 0.9004, 0.4788, 0.6649], ["Ti", 0.6224, 0.4677, 0.9405], ["O", 0.0988, 0.5094, 0.9039], ["N", 0.8546, 0.2509, 0.6413], ["N", 0.0278, 0.7904, 0.9025], ["La", 0.1319, 0.5071, 0.855], ["N", 0.8406, 0.6828, 0.8146], ["O", 0.4178, 0.8141, 0.8995], ["Ti", 0.018, 0.3186, 0.7333], ["N", 0.6937, 0.3062, 0.8015], ["La", 0.6051, 0.9437, 0.9369], ["O", 0.5906, 0.1312, 0.908], ["N", 0.1838, 0.4567, 0.7486], ["O", 0.5183, 0.2777, 0.747], ["O", 0.9956, 0.9083, 0.8556], ["O", 0.0121, 0.3872, 0.6974], ["Ti", 0.1097, 0.9643, 0.8881], ["O", 0.5977, 0.5488, 0.694], ["O", 0.3082, 0.02, 0.8935], ["La", 0.1863, 0.7304, 0.9293], ["O", 0.3085, 0.9675, 0.7903], ["O", 0.1165, 0.2123, 0.7137], ["O", 0.9337, 0.0643, 0.8151], ["O", 0.7455, 0.0338, 0.6906], ["Ti", 0.5321, 0.7658, 0.8767], ["O", 0.3756, 0.4089, 0.7774], ["La", 0.3289, 0.501, 0.9303], ["O", 0.6579, 0.7451, 0.8468], ["N", 0.5027, 0.5035, 0.6428], ["La", 0.6322, 0.1471, 0.6685], ["O", 0.2217, 0.1623, 0.8295], ["O", 0.6775, 0.8204, 0.9014], ["O", 0.0972, 0.7204, 0.7603], ["O", 0.4976, 0.5109, 0.9615], ["O", 0.2753, 0.4223, 0.8301], ["O", 0.41, 0.2421, 0.6879], ["La", 0.2293, 0.6418, 0.7153], ["O", 0.0215, 0.0259, 0.6394], ["Ti", 0.3557, 0.8328, 0.654], ["Ti", 0.6786, 0.3415, 0.8379], ["Ti", 0.0137, 0.1487, 0.9425], ["N", 0.5888, 0.7753, 0.7327], ["Ti", 0.0936, 0.2409, 0.8258], ["O", 0.6243, 0.6805, 0.7798], ["Ti", 0.7317, 0.7231, 0.7438], ["N", 0.5141, 0.1871, 0.8524], ["O", 0.3657, 0.8126, 0.752], ["O", 0.7802, 0.6174, 0.9635], ["O", 0.3414, 0.6782, 0.9586], ["O", 0.9992, 0.0097, 0.9651], ["La", 0.0581, 0.8833, 0.6694], ["O", 0.4749, 0.0061, 0.9631], ["O", 0.837, 0.6683, 0.6437], ["N", 0.6331, 0.3239, 0.9567], ["Ti", 0.3377, 0.505, 0.6543], ["La", 0.3732, 0.0289, 0.7331], ["O", 0.1789, 0.8872, 0.9605], ["Ti", 0.994, 0.7554, 0.7326], ["La", 0.8575, 0.6574, 0.8675], ["La", 0.7703, 0.1399, 0.7815], ["O", 0.5959, 0.9601, 0.8612], ["O", 0.3201, 0.5137, 0.6925], ["La", 0.8487, 0.0174, 0.8636], ["O", 0.4033, 0.5737, 0.8802], ["N", 0.1916, 0.8229, 0.6412], ["La", 0.981, 0.1741, 0.6686], ["O", 0.495, 0.9839, 0.6347], ["N", 0.0297, 0.2562, 0.8599], ["Ti", 0.5972, 0.9298, 0.7137], ["N", 0.9092, 0.8651, 0.7541], ["O", 0.0577, 0.3727, 0.8033], ["N", 0.123, 0.9433, 0.719], ["N", 0.7132, 0.372, 0.6967], ["Ti", 0.0552, 0.0522, 0.7396], ["O", 0.6925, 0.8352, 0.963], ["O", 0.4444, 0.3541, 0.9159], ["Ti", 0.2557, 0.4735, 0.7887], ["La", 0.3844, 0.3399, 0.8648], ["Ti", 0.7146, 0.3864, 0.7347], ["La", 0.0443, 0.9272, 0.8054], ["Ti", 0.7049, 0.6955, 0.6664], ["O", 0.1816, 0.3465, 0.6391], ["La", 0.8626, 0.8095, 0.9362], ["O", 0.8635, 0.4533, 0.8524], ["O", 0.0022, 0.5234, 0.9586], ["O", 0.6074, 0.0665, 0.7375], ["Ti", 0.4926, 0.0459, 0.8762], ["Ti", 0.6636, 0.6406, 0.8164], ["O", 0.8335, 0.7941, 0.6942], ["La", 0.3652, 0.383, 0.7257], ["O", 0.8655, 0.3545, 0.7492], ["O", 0.6014, 0.921, 0.7918], ["N", 0.3426, 0.6639, 0.7958], ["N", 0.794, 0.5843, 0.7444], ["La", 0.397, 0.1323, 0.9385], ["N", 0.6444, 0.3422, 0.6414], ["O", 0.5852, 0.4548, 0.8344], ["La", 0.4175, 0.2318, 0.7953], ["N", 0.3293, 0.6599, 0.6407], ["O", 0.0298, 0.6728, 0.7003], ["Ti", 0.2537, 0.7815, 0.7879]]}, "structure_after_r2scan": {"lattice_angstrom": [[9.567, 5.524, 0.0], [-9.567, 5.524, 0.0], [0.0, 0.0, 46.755]], "sites_fractional": [["Ga", 0.0003, 0.4929, 0.5944], ["Ga", 0.1685, 0.831, 0.602], ["Ga", 0.9997, 0.0028, 0.6009], ["Ga", 0.1733, 0.3362, 0.5994], ["Ga", 0.3356, 0.6655, 0.6], ["Ga", 0.3361, 0.1674, 0.5932], ["Ga", 0.506, 0.5022, 0.603], ["Ga", 0.6682, 0.8324, 0.6027], ["Ga", 0.5037, 0.9997, 0.5958], ["Ga", 0.6628, 0.3309, 0.6031], ["Ga", 0.8334, 0.6675, 0.6024], ["Ga", 0.837, 0.1802, 0.6032], ["N", 0.1668, 0.6645, 0.5859], ["N", 0.3325, 0.9983, 0.5854], ["N", 0.168, 0.1669, 0.5859], ["N", 0.3397, 0.5014, 0.5861], ["N", 0.5035, 0.8306, 0.5857], ["N", 0.5012, 0.3363, 0.5859], ["N", 0.6706, 0.6675, 0.5871], ["N", 0.8322, 0.0051, 0.5884], ["N", 0.6688, 0.171, 0.5859], ["N", 0.8339, 0.5, 0.5879], ["N", 0.001, 0.8336, 0.588], ["N", 0.0071, 0.3317, 0.5846], ["Ga", 0.1679, 0.6674, 0.5442], ["Ga", 0.3327, 0.9984, 0.5436], ["Ga", 0.1652, 0.1666, 0.5439], ["Ga", 0.335, 0.5004, 0.545], ["Ga", 0.5013, 0.8318, 0.5445], ["Ga", 0.502, 0.3361, 0.5443], ["Ga", 0.667, 0.6671, 0.5455], ["Ga", 0.8319, 0.0006, 0.5462], ["Ga", 0.6684, 0.1685, 0.5448], ["Ga", 0.832, 0.5005, 0.545], ["Ga", 0.9997, 0.833, 0.5458], ["Ga", 0.0005, 0.3315, 0.5436], ["N", 0.0, 0.5, 0.5309], ["N", 0.1667, 0.8333, 0.5309], ["N", 0.0, 0.0, 0.5309], ["N", 0.1667, 0.3333, 0.5309], ["N", 0.3333, 0.6667, 0.5309], ["N", 0.3333, 0.1667, 0.5309], ["N", 0.5, 0.5, 0.5309], ["N", 0.6667, 0.8333, 0.5309], ["N", 0.5, 0.0, 0.5309], ["N", 0.6667, 0.3333, 0.5309], ["N", 0.8333, 0.6667, 0.5309], ["N", 0.8333, 0.1667, 0.5309], ["Ga", 0.0, 0.5, 0.489], ["Ga", 0.1667, 0.8333, 0.489], ["Ga", 0.0, 0.0, 0.489], ["Ga", 0.1667, 0.3333, 0.489], ["Ga", 0.3333, 0.6667, 0.489], ["Ga", 0.3333, 0.1667, 0.489], ["Ga", 0.5, 0.5, 0.489], ["Ga", 0.6667, 0.8333, 0.489], ["Ga", 0.5, 0.0, 0.489], ["Ga", 0.6667, 0.3333, 0.489], ["Ga", 0.8333, 0.6667, 0.489], ["Ga", 0.8333, 0.1667, 0.489], ["N", 0.1667, 0.6667, 0.4753], ["N", 0.3333, 1.0, 0.4753], ["N", 0.1667, 0.1667, 0.4753], ["N", 0.3333, 0.5, 0.4753], ["N", 0.5, 0.8333, 0.4753], ["N", 0.5, 0.3333, 0.4753], ["N", 0.6667, 0.6667, 0.4753], ["N", 0.8333, 1.0, 0.4753], ["N", 0.6667, 0.1667, 0.4753], ["N", 0.8333, 0.5, 0.4753], ["N", 0.0, 0.8333, 0.4753], ["N", 1.0, 0.3333, 0.4753], ["Ga", 0.1667, 0.6667, 0.4335], ["Ga", 0.3333, 1.0, 0.4335], ["Ga", 0.1667, 0.1667, 0.4335], ["Ga", 0.3333, 0.5, 0.4335], ["Ga", 0.5, 0.8333, 0.4335], ["Ga", 0.5, 0.3333, 0.4335], ["Ga", 0.6667, 0.6667, 0.4335], ["Ga", 0.8333, 1.0, 0.4335], ["Ga", 0.6667, 0.1667, 0.4335], ["Ga", 0.8333, 0.5, 0.4335], ["Ga", 0.0, 0.8333, 0.4335], ["Ga", 1.0, 0.3333, 0.4335], ["N", 0.0, 0.5, 0.4198], ["N", 0.1667, 0.8333, 0.4198], ["N", 0.0, 0.0, 0.4198], ["N", 0.1667, 0.3333, 0.4198], ["N", 0.3333, 0.6667, 0.4198], ["N", 0.3333, 0.1667, 0.4198], ["N", 0.5, 0.5, 0.4198], ["N", 0.6667, 0.8333, 0.4198], ["N", 0.5, 0.0, 0.4198], ["N", 0.6667, 0.3333, 0.4198], ["N", 0.8333, 0.6667, 0.4198], ["N", 0.8333, 0.1667, 0.4198], ["Ga", 0.0, 0.5, 0.3779], ["Ga", 0.1667, 0.8333, 0.3779], ["Ga", 0.0, 0.0, 0.3779], ["Ga", 0.1667, 0.3333, 0.3779], ["Ga", 0.3333, 0.6667, 0.3779], ["Ga", 0.3333, 0.1667, 0.3779], ["Ga", 0.5, 0.5, 0.3779], ["Ga", 0.6667, 0.8333, 0.3779], ["Ga", 0.5, 0.0, 0.3779], ["Ga", 0.6667, 0.3333, 0.3779], ["Ga", 0.8333, 0.6667, 0.3779], ["Ga", 0.8333, 0.1667, 0.3779], ["N", 0.1667, 0.6667, 0.3642], ["N", 0.3333, 1.0, 0.3642], ["N", 0.1667, 0.1667, 0.3642], ["N", 0.3333, 0.5, 0.3642], ["N", 0.5, 0.8333, 0.3642], ["N", 0.5, 0.3333, 0.3642], ["N", 0.6667, 0.6667, 0.3642], ["N", 0.8333, 1.0, 0.3642], ["N", 0.6667, 0.1667, 0.3642], ["N", 0.8333, 0.5, 0.3642], ["N", 0.0, 0.8333, 0.3642], ["N", 1.0, 0.3333, 0.3642], ["H", 0.3333, 1.0, 0.3424], ["H", 0.1667, 0.1667, 0.3424], ["H", 0.3333, 0.5, 0.3424], ["H", 0.5, 0.8333, 0.3424], ["H", 0.6667, 0.6667, 0.3424], ["H", 0.6667, 0.1667, 0.3424], ["H", 0.8333, 0.5, 0.3424], ["H", 0.0, 0.8333, 0.3424], ["H", 1.0, 0.3333, 0.3424], ["Ga", 0.9999, 0.5045, 0.9977], ["Ga", 0.1622, 0.8368, 0.9985], ["Ga", 0.9955, 0.9983, 0.0043], ["Ga", 0.167, 0.3343, 0.9988], ["Ga", 0.3305, 0.667, 0.9995], ["Ga", 0.3323, 0.1687, 0.01], ["Ga", 0.4991, 0.5046, 0.0006], ["Ga", 0.6691, 0.8323, 0.0006], ["Ga", 0.4983, 0.9973, 1.0], ["Ga", 0.6647, 0.3297, 0.9973], ["Ga", 0.8213, 0.6535, 0.0019], ["Ga", 0.8374, 0.1667, 0.9941], ["N", 0.1651, 0.6713, 0.0131], ["N", 0.3319, 0.0001, 0.0144], ["N", 0.1649, 0.1686, 0.0153], ["N", 0.3298, 0.4988, 0.0136], ["N", 0.4993, 0.8317, 0.0135], ["N", 0.5012, 0.3364, 0.0141], ["N", 0.6628, 0.6655, 0.0156], ["N", 0.8315, 0.0046, 0.0144], ["N", 0.6691, 0.165, 0.0116], ["N", 0.8299, 0.4919, 0.014], ["N", 0.992, 0.8271, 0.0138], ["N", 0.0001, 0.3348, 0.0114], ["Ga", 0.1659, 0.6665, 0.0547], ["Ga", 0.3333, 0.9971, 0.0565], ["Ga", 0.1646, 0.1679, 0.0571], ["Ga", 0.3326, 0.5, 0.0552], ["Ga", 0.4999, 0.8325, 0.0551], ["Ga", 0.5039, 0.3369, 0.0563], ["Ga", 0.6665, 0.6673, 0.0563], ["Ga", 0.8314, 0.0015, 0.0555], ["Ga", 0.6686, 0.167, 0.0539], ["Ga", 0.8334, 0.4983, 0.0552], ["Ga", 0.9989, 0.8313, 0.0555], ["Ga", 0.9987, 0.3331, 0.0538], ["N", 0.0, 0.5, 0.0692], ["N", 0.1667, 0.8333, 0.0692], ["N", 0.0, 0.0, 0.0692], ["N", 0.1667, 0.3333, 0.0692], ["N", 0.3333, 0.6667, 0.0692], ["N", 0.3333, 0.1667, 0.0692], ["N", 0.5, 0.5, 0.0692], ["N", 0.6667, 0.8333, 0.0692], ["N", 0.5, 0.0, 0.0692], ["N", 0.6667, 0.3333, 0.0692], ["N", 0.8333, 0.6667, 0.0692], ["N", 0.8333, 0.1667, 0.0692], ["Ga", 0.0, 0.5, 0.1111], ["Ga", 0.1667, 0.8333, 0.1111], ["Ga", 0.0, 0.0, 0.1111], ["Ga", 0.1667, 0.3333, 0.1111], ["Ga", 0.3333, 0.6667, 0.1111], ["Ga", 0.3333, 0.1667, 0.1111], ["Ga", 0.5, 0.5, 0.1111], ["Ga", 0.6667, 0.8333, 0.1111], ["Ga", 0.5, 0.0, 0.1111], ["Ga", 0.6667, 0.3333, 0.1111], ["Ga", 0.8333, 0.6667, 0.1111], ["Ga", 0.8333, 0.1667, 0.1111], ["N", 0.1667, 0.6667, 0.1248], ["N", 0.3333, 1.0, 0.1248], ["N", 0.1667, 0.1667, 0.1248], ["N", 0.3333, 0.5, 0.1248], ["N", 0.5, 0.8333, 0.1248], ["N", 0.5, 0.3333, 0.1248], ["N", 0.6667, 0.6667, 0.1248], ["N", 0.8333, 1.0, 0.1248], ["N", 0.6667, 0.1667, 0.1248], ["N", 0.8333, 0.5, 0.1248], ["N", 0.0, 0.8333, 0.1248], ["N", 1.0, 0.3333, 0.1248], ["Ga", 0.1667, 0.6667, 0.1666], ["Ga", 0.3333, 1.0, 0.1666], ["Ga", 0.1667, 0.1667, 0.1666], ["Ga", 0.3333, 0.5, 0.1666], ["Ga", 0.5, 0.8333, 0.1666], ["Ga", 0.5, 0.3333, 0.1666], ["Ga", 0.6667, 0.6667, 0.1666], ["Ga", 0.8333, 1.0, 0.1666], ["Ga", 0.6667, 0.1667, 0.1666], ["Ga", 0.8333, 0.5, 0.1666], ["Ga", 0.0, 0.8333, 0.1666], ["Ga", 1.0, 0.3333, 0.1666], ["N", 0.0, 0.5, 0.1803], ["N", 0.1667, 0.8333, 0.1803], ["N", 0.0, 0.0, 0.1803], ["N", 0.1667, 0.3333, 0.1803], ["N", 0.3333, 0.6667, 0.1803], ["N", 0.3333, 0.1667, 0.1803], ["N", 0.5, 0.5, 0.1803], ["N", 0.6667, 0.8333, 0.1803], ["N", 0.5, 0.0, 0.1803], ["N", 0.6667, 0.3333, 0.1803], ["N", 0.8333, 0.6667, 0.1803], ["N", 0.8333, 0.1667, 0.1803], ["Ga", 0.0, 0.5, 0.2222], ["Ga", 0.1667, 0.8333, 0.2222], ["Ga", 0.0, 0.0, 0.2222], ["Ga", 0.1667, 0.3333, 0.2222], ["Ga", 0.3333, 0.6667, 0.2222], ["Ga", 0.3333, 0.1667, 0.2222], ["Ga", 0.5, 0.5, 0.2222], ["Ga", 0.6667, 0.8333, 0.2222], ["Ga", 0.5, 0.0, 0.2222], ["Ga", 0.6667, 0.3333, 0.2222], ["Ga", 0.8333, 0.6667, 0.2222], ["Ga", 0.8333, 0.1667, 0.2222], ["N", 0.1667, 0.6667, 0.2359], ["N", 0.3333, 1.0, 0.2359], ["N", 0.1667, 0.1667, 0.2359], ["N", 0.3333, 0.5, 0.2359], ["N", 0.5, 0.8333, 0.2359], ["N", 0.5, 0.3333, 0.2359], ["N", 0.6667, 0.6667, 0.2359], ["N", 0.8333, 1.0, 0.2359], ["N", 0.6667, 0.1667, 0.2359], ["N", 0.8333, 0.5, 0.2359], ["N", 0.0, 0.8333, 0.2359], ["N", 1.0, 0.3333, 0.2359], ["H", 0.3333, 1.0, 0.2577], ["H", 0.1667, 0.1667, 0.2577], ["H", 0.3333, 0.5, 0.2577], ["H", 0.5, 0.8333, 0.2577], ["H", 0.6667, 0.6667, 0.2577], ["H", 0.6667, 0.1667, 0.2577], ["H", 0.8333, 0.5, 0.2577], ["H", 0.0, 0.8333, 0.2577], ["H", 1.0, 0.3333, 0.2577], ["N", 0.8623, 0.1677, 0.9516], ["La", 0.9256, 0.5271, 0.79], ["Ti", 0.5532, 0.3785, 0.6729], ["O", 0.1749, 0.3097, 0.9588], ["Ti", 0.5152, 0.7747, 0.7711], ["O", 0.6788, 0.8097, 0.6419], ["La", 0.8625, 0.377, 0.9248], ["N", 0.4231, 0.8928, 0.6921], ["O", 0.9378, 0.1423, 0.7505], ["O", 0.1287, 0.6929, 0.8163], ["N", 0.0401, 0.0567, 0.9081], ["O", 0.2031, 0.1186, 0.7625], ["O", 0.7478, 0.5165, 0.9101], ["La", 0.9012, 0.4824, 0.6665], ["Ti", 0.6213, 0.4614, 0.9404], ["O", 0.1026, 0.5088, 0.9038], ["N", 0.8652, 0.266, 0.6396], ["N", 0.0283, 0.7852, 0.9013], ["La", 0.1138, 0.5017, 0.8538], ["N", 0.8412, 0.6801, 0.8129], ["O", 0.4277, 0.7593, 0.9063], ["Ti", 0.0196, 0.3191, 0.7329], ["N", 0.6982, 0.3086, 0.8002], ["La", 0.624, 0.948, 0.9331], ["O", 0.5893, 0.1312, 0.9074], ["N", 0.1839, 0.4565, 0.7491], ["O", 0.5211, 0.2844, 0.7473], ["O", 0.9953, 0.9046, 0.8545], ["O", 0.0137, 0.3905, 0.6969], ["Ti", 0.1129, 0.9575, 0.8863], ["O", 0.5805, 0.5341, 0.6954], ["O", 0.3126, 0.0034, 0.8909], ["La", 0.1935, 0.7257, 0.9293], ["O", 0.3066, 0.9681, 0.7917], ["O", 0.1176, 0.2156, 0.7126], ["O", 0.9347, 0.0608, 0.8137], ["O", 0.7503, 0.0344, 0.6891], ["Ti", 0.5459, 0.7459, 0.878], ["O", 0.3741, 0.4085, 0.7789], ["La", 0.3391, 0.5086, 0.929], ["O", 0.6615, 0.7415, 0.8448], ["N", 0.5101, 0.5104, 0.6438], ["La", 0.6362, 0.1461, 0.6679], ["O", 0.2194, 0.1636, 0.8291], ["O", 0.7042, 0.8071, 0.9], ["O", 0.102, 0.7247, 0.7599], ["O", 0.4981, 0.5083, 0.9616], ["O", 0.2626, 0.4222, 0.8313], ["O", 0.4089, 0.2283, 0.6899], ["La", 0.2346, 0.6472, 0.7163], ["O", 0.0192, 0.0269, 0.6394], ["Ti", 0.354, 0.8337, 0.6541], ["Ti", 0.6833, 0.3475, 0.8363], ["Ti", 0.0229, 0.1528, 0.9418], ["N", 0.5901, 0.7813, 0.7318], ["Ti", 0.0867, 0.2398, 0.8254], ["O", 0.6261, 0.6781, 0.7767], ["Ti", 0.7362, 0.7268, 0.7393], ["N", 0.5209, 0.1884, 0.851], ["O", 0.3718, 0.82, 0.7521], ["O", 0.777, 0.6136, 0.9639], ["O", 0.3189, 0.655, 0.9608], ["O", 0.0075, 0.0181, 0.9656], ["La", 0.0418, 0.8721, 0.6689], ["O", 0.4747, 0.9866, 0.961], ["O", 0.8292, 0.6634, 0.6434], ["N", 0.6325, 0.3187, 0.9573], ["Ti", 0.3409, 0.5077, 0.655], ["La", 0.373, 0.038, 0.7302], ["O", 0.1626, 0.8716, 0.9603], ["Ti", 0.994, 0.7506, 0.7325], ["La", 0.8394, 0.6586, 0.8676], ["La", 0.7742, 0.1406, 0.7805], ["O", 0.5859, 0.9411, 0.8668], ["O", 0.3186, 0.515, 0.6926], ["La", 0.8452, 0.0073, 0.8611], ["O", 0.4323, 0.5543, 0.8802], ["N", 0.189, 0.8244, 0.6415], ["La", 0.9876, 0.1838, 0.6684], ["O", 0.495, 0.9813, 0.6345], ["N", 0.0102, 0.2485, 0.8585], ["Ti", 0.6, 0.9341, 0.7129], ["N", 0.9108, 0.8654, 0.7523], ["O", 0.0504, 0.3701, 0.8028], ["N", 0.1196, 0.9418, 0.7167], ["N", 0.7084, 0.3682, 0.6965], ["Ti", 0.0585, 0.0514, 0.7379], ["O", 0.697, 0.8377, 0.9623], ["O", 0.4473, 0.3425, 0.9166], ["Ti", 0.2558, 0.4743, 0.7892], ["La", 0.3824, 0.3325, 0.8636], ["Ti", 0.7155, 0.3863, 0.7352], ["La", 0.0474, 0.9251, 0.8041], ["Ti", 0.6882, 0.682, 0.6649], ["O", 0.1903, 0.3479, 0.6387], ["La", 0.8871, 0.8115, 0.9383], ["O", 0.8661, 0.4625, 0.8512], ["O", 0.9987, 0.5251, 0.9588], ["O", 0.6098, 0.0745, 0.7355], ["Ti", 0.4944, 0.0489, 0.8747], ["Ti", 0.6642, 0.6373, 0.8132], ["O", 0.8114, 0.7715, 0.6957], ["La", 0.3621, 0.3807, 0.7274], ["O", 0.8679, 0.356, 0.7485], ["O", 0.6091, 0.9229, 0.7921], ["N", 0.3488, 0.6654, 0.7947], ["N", 0.8008, 0.5847, 0.743], ["La", 0.405, 0.1271, 0.9366], ["N", 0.6317, 0.3326, 0.6416], ["O", 0.5843, 0.4529, 0.8331], ["La", 0.4191, 0.227, 0.7945], ["N", 0.3353, 0.6626, 0.6404], ["O", 0.0348, 0.6723, 0.7], ["Ti", 0.2609, 0.7857, 0.7873]]}, "definitions": "The barrier for holes is the channel's valence edge less the insulator's, and that for electrons is the insulator's conduction edge less the channel's. By our own rule, the glass's valence edge passes over one filled level for every 20 anions, which in oxides usually puts it 0.2 to 0.7 eV under the highest, and with nitrogen can put it further. Its conduction edge passes over up to as many empty levels that are spread over fewer than ten atoms.", "run_times": ["r²SCAN and HSE06 on the channel's crystal (4 atoms): 11 s on 16 vCPUs (Intel Xeon).", "melt, quench and vibrations of the glass with PET-MAD, 6 runs (101 atoms): 1,423 to 3,233 s each on 4 vCPUs (AMD EPYC).", "r²SCAN relaxation of the glass in the DFT code, 6 runs (101 atoms): 284 to 689 s each on 16 vCPUs (AMD EPYC, Intel Xeon).", "levels of the glass in the DFT code, once with HSE06 and twice with dielectric-dependent PBE0, 6 runs (101 atoms): 313 to 1,144 s each on 16 vCPUs (AMD EPYC, Intel Xeon).", "melt and quench of the insulator on the channel with PET-MAD, 10 runs (282 atoms): 1,027 to 2,028 s each on 16 vCPUs (AMD EPYC).", "r²SCAN relaxation of the stack in the DFT code, 10 runs (372 atoms): 540 to 810 s each on 16 vCPUs (AMD EPYC, Intel Xeon)."]}